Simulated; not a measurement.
{"formula": "Ti2NbPt3", "space_group": "Imma", "property": "Bader charges", "method": {"name": "r²SCAN, with Bader's analysis of the density", "program": "our DFT code", "known_error": "In our tests on over 100 crystals, our DFT code's and VASP's mean charges of an element differed by 0.01 e in the median, and by about 0.3 e at most, in perchlorates, where our DFT code's match a calculation with all the electrons."}, "notes": ["A Bader charge is not an oxidation state: in a salt it's usually smaller, and in an alloy it also counts how the atoms share the space.", "Our own script averages the atoms' charges, and gives any maximum of the density on a bond between two like atoms of a non-metal or metalloid to those atoms.", "Electrons between the atoms, as in an electride, count as an atom's unless the density has a maximum there.", "The values leave out spin–orbit coupling.", "The remaining notes are on the crystal's structure and ground state.", "r²SCAN can give a metal moments that are too large, or that the real one lacks, and can choose the wrong order."], "caution": "The crystal's structure or ground state is in some doubt; see the notes after the results.", "values": {"mean_charges_e": {"Ti": 1.42, "Nb": 1.05, "Pt": -1.29}, "mean_basin_volumes_Å3": {"Ti": 9.8, "Nb": 13.5, "Pt": 20.2}}, "structure": {"cell": {"a": 3.974, "b": 7.925, "c": 11.9}, "sites": [["Ti", "4e", 0, 0.25, 0.165], ["Ti", "4e", 0, 0.25, 0.5056], ["Nb", "4e", 0, 0.25, 0.8291], ["Pt", "4a", 0, 0, 0], ["Pt", "8h", 0, 0.0083, 0.3342]], "relaxed_in": "r²SCAN", "starting_structure": "a calculated one from the Alexandria database"}, "ground_state": {"method": "r²SCAN", "program": "our DFT code", "energy_above_hull_meV_per_atom": 21, "magnetic_order": "ferromagnetic", "kind_of_order_is_decided_in_this_method": false}, "notes_on_the_results": {"notes": ["The remaining notes are on the crystal's structure and ground state.", "The magnetic order is undecided, since the lowest states are too close to rank with confidence."]}, "run_times": {"this_property": ["Our DFT code, r²SCAN single point with Bader charges (12 atoms, 540 k-points, spin-polarised): 65 s on 16 vCPUs (AMD EPYC)."]}}